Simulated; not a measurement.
{"material": "amorphous Si₇₂Al₁₅Zr₁₃ oxynitride with 54% N", "family": "silicate glasses and oxynitrides", "design": {"base": "Si", "second": "Zr", "second_percent": 13, "third": "Al", "third_percent": 15, "fourth": null, "fourth_percent": 0, "nitrogen": 54}, "nominal_atomic_percent": {"Al": 5.96, "N": 32.54, "O": 27.72, "Si": 28.62, "Zr": 5.17}, "method": "The learned potential PET-MAD-S 1.6 cooled 6 melts of about 98 atoms (starting temperature 3700 to 4100 K) at 81 to 90 K/ps, with its pressure corrected to DFT's, to 45% of their starting temperature, and then to 300 K in a few ps. r²SCAN+rVV10 then relaxed each glass's atoms and volume at 0 K. Springs kept the hot anions from pairing. So fast a quench leaves more disorder than a real glass has, and the composition may really crystallise or unmix. VASP then calculated the cells in r²SCAN+rVV10 at one k-point, without spin. A cell counts as relaxed if no force is over 0.15 eV/Å. A learned potential proposes how the ions follow a strain or a field, and directions in which it slides are pinned. That can leave one cell's modulus a fifth too high. The moduli are Voigt's averages, an upper bound. Neighbours are counted within 1.32 times the cation's usual distance to its three nearest anions, and their means are over the cations. The mean bond length averages each kind of bond's median. The formation energy is from the elements' crystals and molecules, whose runs had their own cutoff and k-meshes, with no correction. The electrons' responses are plain r²SCAN's. The spectrum is of independent electrons on a finer mesh, with the empty bands raised by HSE06's shift. Tauc's line is fitted where α is 30,000 to 200,000 per cm, and no gap is given where it ends well below the cells' lowest transitions. The index is at 633 nm, from ε∞ in a finite field, with that spectrum's dispersion.", "check_against_measurements": {"summary": "Against measurements on dense films and bulk glasses of oxides and oxynitrides, this method's mean error, and its root-mean-square error in a change, were: density 1% low and 5% (45 cases); Young's modulus 18% low and 21% (29 cases); index 1% high and 3% (34 cases); dielectric constant κ 3% low and 37% (76 cases); Tauc gap 13% low and 23% (31 cases, and 1 with no value). Over amorphous materials of all sorts, they were 1% high and 2% for 50 bond lengths, and 1% high and 13% for 53 coordination numbers. No formation energy or thermal conductivity was compared.", "properties": {"density": {"bar": "met", "least_change_taken_as_resolved": "12%"}, "Young's modulus": {"bar": "missed, with an error in a change of 21% (23% among films), against a bar of 11% and 64% for predicting no change", "least_change_taken_as_resolved": "26%"}, "refractive index": {"bar": "missed, with an error in a change of 4.1% among films, against a bar of 3.5% and 19% for predicting no change", "least_change_taken_as_resolved": "7%"}, "dielectric constant κ": {"bar": "missed, with an error in a change of 37% (45% among films), against a bar of 15% and 90% for predicting no change", "least_change_taken_as_resolved": "57%"}, "Tauc gap": {"bar": "missed, with an error in a change of 23%, against a bar of 9% and 39% for predicting no change", "least_change_taken_as_resolved": "26%"}, "mean bond length": {"bar": "missed, with an error in a change of 2.7% among films, against a bar of 2% and 22% for predicting no change", "least_change_taken_as_resolved": "4%"}, "mean coordination number": {"bar": "missed, with an error in a change of 13% (15% among films), against a bar of 10% and 69% for predicting no change", "least_change_taken_as_resolved": "17%"}}}, "density_g_per_cm3": {"mean": 3.264, "standard_error": 0.025, "cells": 6}, "youngs_modulus_gpa": {"mean": 177.761, "standard_error": 4.655, "cells": 6}, "refractive_index": {"mean": 1.937, "standard_error": 0.007, "cells": 4}, "static_dielectric_constant": {"mean": 9.387, "standard_error": 0.347, "cells": 4}, "tauc_gap_ev": {"mean": 3.939, "standard_error": 0.114, "cells": 4}, "mean_coordination": {"mean": 4.288, "standard_error": 0.039, "cells": 6}, "mean_bond_length_angstrom": {"mean": 1.803, "standard_error": 0.004, "cells": 6}, "formation_energy_ev_per_atom": {"mean": -1.982, "standard_error": 0.007, "cells": 6}, "reuss_lower_bound_on_youngs_modulus_gpa": 172.139, "neighbours": {"Al": {"N": {"number": 2.371, "median_distance_angstrom": 1.884}, "O": {"number": 1.886, "median_distance_angstrom": 1.821}}, "N": {"Al": {"number": 0.435, "median_distance_angstrom": 1.884}, "Si": {"number": 2.277, "median_distance_angstrom": 1.732}, "Zr": {"number": 0.482, "median_distance_angstrom": 2.157}}, "O": {"Al": {"number": 0.407, "median_distance_angstrom": 1.821}, "Si": {"number": 1.5, "median_distance_angstrom": 1.642}, "Zr": {"number": 0.494, "median_distance_angstrom": 2.173}}, "Si": {"N": {"number": 2.589, "median_distance_angstrom": 1.732}, "O": {"number": 1.446, "median_distance_angstrom": 1.642}}, "Zr": {"N": {"number": 3.067, "median_distance_angstrom": 2.157}, "O": {"number": 2.667, "median_distance_angstrom": 2.173}}}, "spectrum": {"note": "Near and below the gap it includes the defect states that so fast a quench leaves.", "photon_energy_ev": [2.9, 3.4, 3.9, 4.4, 4.9, 5.4, 5.9, 6.4, 6.9], "epsilon_2": [0.0, 0.0, 0.002, 0.067, 0.351, 0.961, 1.184, 1.468, 1.818]}, "notes_on_the_results": {"remarks": ["HSE06's highest filled and lowest empty levels at Γ, which may be a defect's, lie 4.13, 3.94, 4.14, 4.10 eV apart in the cells. It puts the six levels on each side of the gap 0.99 eV further apart, on average, than r²SCAN does.", "Tauc's line is fitted to the cells' mean r²SCAN spectrum of independent electrons, raised by that much, where α is 30,000 to 200,000 cm⁻¹. α first reaches 10,000 cm⁻¹ at 4.50 eV and 100,000 cm⁻¹ at 5.30 eV.", "The cells' own indices are 1.916, 1.938, 1.947, 1.945, and those cells' mean density is 3.294 g/cm³."]}, "run_times": ["melt and quench on the learned potential PET-MAD-S 1.6 (with VASP's single points, to correct its pressure), 6 runs (96 to 98 atoms): 6,104 to 6,885 s each on 4 vCPUs (AMD EPYC).", "r²SCAN+rVV10 relaxation in VASP, 6 runs (96 to 98 atoms): 365 to 598 s each on 16 vCPUs (AMD EPYC, Intel Xeon).", "r²SCAN response to a field in VASP, 4 runs (98 atoms): 680 to 1,294 s each on 16 vCPUs (AMD EPYC, Intel Xeon).", "r²SCAN+rVV10 force constants in VASP, 4 runs (98 atoms): 328 to 617 s each on 16 vCPUs (AMD EPYC, Intel Xeon).", "r²SCAN+rVV10 elastic constants in VASP, 6 runs (96 to 98 atoms): 559 to 856 s each on 16 vCPUs (AMD EPYC).", "HSE06 levels in VASP, 4 runs (98 atoms): 106 to 182 s each on 16 vCPUs (AMD EPYC).", "r²SCAN optical spectrum in VASP, 4 runs (98 atoms): 674 to 877 s each on 16 vCPUs (AMD EPYC)."]}